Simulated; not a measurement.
{"formula": "P2O5", "space_group": "Fdd2", "property": "point defect", "of": {"defect": "O vacancy", "site": ["O", "16b", 0.0842, 0.3062, 0.0188]}, "method": {"name": "HSE06 supercell at one k-point, with the atoms held where r²SCAN left them after a search in PBEsol, and corrected for its size", "program": "VASP 6.6.1, with our DFT code for the band gap and the permittivities, and pydefect 0.10.1 for the correction", "known_error": "Seven anion vacancies' levels were 0.5 eV from measured ones on average."}, "notes": ["Only the nearest neighbours are listed, so longer bonds may be left out.", "The remaining notes are on the crystal's structure and ground state.", "A real form can lie above another if it is made at high pressure or temperature. DFT can also misrank two forms, as r²SCAN puts rutile above anatase, and hcp Co above bcc.", "The gap in r²SCAN is typically 20 to 30% too narrow, by our tests."], "caution": "Some of these results are doubtful; see the notes after them.", "structure": {"cell": {"a": 8.137, "b": 16.367, "c": 5.32}, "sites": [["P", "16b", 0.0802, 0.0753, 0], ["O", "8a", 0, 0, 0.1431], ["O", "16b", 0.0709, 0.3637, 0.4746], ["O", "16b", 0.0842, 0.3062, 0.0188]], "relaxed_in": "r²SCAN", "starting_structure": "a measured one from the Crystallography Open Database"}, "values": {"host_band_gap_eV": 7.62, "stable_charges": [2, 0], "further_charges_may_be_stable": true, "transition_levels": [{"charges": "+2/0", "above_valence_band_eV": 2.28, "below_conduction_band_eV": 5.34}]}, "ground_state": {"method": "r²SCAN", "program": "our DFT code", "energy_above_hull_meV_per_atom": 7, "magnetic_order": "none"}, "notes_on_the_results": {"notes": ["Charges from +2 to 0 were calculated, in a supercell of 84 atoms whose images lie 10.6 Å apart. There, at one mean-value k-point, away from Γ, VASP relaxed eight defect structures with PBEsol, and then, with r²SCAN, the best at each charge that the defect held. A relaxation stops, often at its first step in the second functional, once it is predicted to gain under 4 meV more in the first or 8 meV in the second, and that gain is counted. One that runs out of steps may have up to 50 meV left. The size correction (after Kumagai and Oba) uses a static permittivity of 3.5 to 5.6 by axis. Of three sites it is on the one that is lowest at a charge of +2, by 0.90 and 4.77 eV in PBEsol. Its other charges were started only there, and on another site its levels may differ.", "VASP then ran HSE06 on three of the defect's structures and on the perfect cell, with the atoms held. Those are the states that were stable in r²SCAN or might become so, and the hybrid hasn't tested any other charge. The valence-band top is the perfect cell's highest level, moved by r²SCAN's step from its k-point to the true top, and the gap of 7.6 eV is HSE06's by our DFT code.", "As the Fermi level rises through the gap, the defect's charge goes from +2 to 0. (+2/0) lies 2.28 eV above the valence-band top and 5.34 eV below the conduction-band bottom. It takes more than one electron at once (negative U), and there the charge +1 lies 0.24 eV higher. No negative state was found to be stable in the gap.", "Counting from the valence-band top, the study from r²SCAN's energies, in the same gap, has (+2/0) at 2.28 eV.", "At a charge of +2, one P atom nearby moves 1.6 Å away from the site, and then has 4 O at 1.51 to 1.60 Å. At a charge of 0, its nearest P (at first 1.45 Å away) moves about 0.15 Å inwards.", "No run was made at a negative charge, since the search stops where PBEsol shows no level of the defect's own for more electrons, so such a state isn't ruled out.", "HSE06 often makes so wide a gap too narrow, by a few tenths of an eV or, in the widest, by over 2 eV, so levels may lie further from one edge or both than is given, and one just inside the true gap may be missed.", "The remaining notes are on the crystal's structure and ground state.", "The crystal lies 7 meV per atom above another structure of this formula, a measured one (COD 2003536) in space group Pnma, whose strongest bonds, judged by their lengths, form layers."]}, "run_times": {"this_property": ["Our DFT code, r²SCAN single point (14 atoms, 48 k-points): 12 s on 4 vCPUs (AMD EPYC).", "Our DFT code, HSE06 single point with band energies (14 atoms, 32 k-points, bands at 1 k-point): 31 s on 16 vCPUs (AMD EPYC).", "Our DFT code, r²SCAN single point with band energies (14 atoms, 96 k-points, bands at 4 k-points): 17 s on 4 vCPUs (AMD EPYC).", "Our DFT code, r²SCAN DFPT Γ-point phonons, permittivity and Born charges with their ground state (14 atoms, 48 k-points, further k-points of its own for the field's response): 18 s on 16 vCPUs (AMD EPYC).", "pydefect, finite-size charge corrections, 10 runs: 2 to 3 s each on 4 vCPUs, summing to 21 s.", "Its runs, timed or not, include those on the perfect crystal, and the semilocal search for the defect's structures."]}}